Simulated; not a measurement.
{"formula": "LaMg3As3", "space_group": "R-3", "property": "refractive index and optical absorption", "method": {"name": "r²SCAN+rVV10 by independent particles, moved to HSE06's gap, without excitons, local fields, phonons or spin–orbit coupling", "program": "dft", "known_error": "In our tests on 54 crystals with direct gaps over 1.2 eV, it missed the refractive index measured below the gap by 3% on average, while Abbe numbers were about a quarter too high, and absorption near the edge was often only half the measured."}, "notes": ["r²SCAN+rVV10 misplaces the f levels of La, so the transitions from or to them are unreliable.", "The onsets share the error of HSE06's gap. In our tests on 150 semiconductors to which it gave 1 to 4 eV, HSE06 missed the measured gap by 0.3 eV on average, and was up to about 1 eV too narrow in ionic ones.", "Coordinates of k are in the reciprocal axes of the conventional cell.", "The remaining notes are on the crystal's structure and ground state.", "The gap in r²SCAN+rVV10 is typically 20 to 30% too narrow, by our tests."], "caution": "Some of these results are doubtful; see the notes after them.", "structure": {"cell": {"a": 7.605, "c": 21.424}, "sites": [["La", "6c", 0, 0, 0.1666], ["Mg", "18f", 0.0068, 0.317, 0.6212], ["As", "18f", 0.004, 0.3512, 0.4146]], "relaxed_in": "r²SCAN+rVV10", "starting_structure": "a calculated one from the Alexandria database"}, "values": {"refractive_index_at_long_wavelengths": 2.96, "electronic_permittivity": 8.77, "refractive_index_at_589_nm": 3.66, "refractive_index_at_589_nm_by_polarisation": {"across c": 3.48, "along c": 3.99}, "birefringence_at_long_wavelengths": 0.131, "birefringence_at_589_nm": 0.511, "abbe_number": null, "onset_of_direct_absorption_at_1_per_μm_eV": 2.17, "onset_above_band_gap_eV": 0.55, "onset_of_direct_absorption_at_10_per_μm_eV": 2.36, "direct_absorption_at_589_nm_per_μm": 0, "efficiency_of_an_ideal_solar_cell_0.5_μm_thick_by_direct_absorption_percent": 13.4}, "ground_state": {"method": "r²SCAN+rVV10", "program": "dft", "energy_above_hull_meV_per_atom": 31, "magnetic_order": "none"}, "notes_on_the_results": {"notes": ["Every transition is moved up by 0.26 eV, which makes the least direct gap 2.13 eV, as in HSE06. The band gap in HSE06 is 1.62 eV, and without phonons nothing is absorbed between the two.", "The transition across r²SCAN+rVV10's least direct gap, at a point near k = (0.46, −0.45, 0.23), is weak: its Kane energy 2|p|²/m is 0.11 eV, as a mean over polarisations (0.07 across c and 0.19 along c). The first transition at that point whose mean Kane energy is 1 eV or more lies 0.75 eV higher.", "Some polarisation reaches 1 per μm at 2.15 eV, and at 2.26 eV all of them do, a spread of 0.12 eV. By axis, it is first reached at 2.26 eV across c and 2.15 eV along c.", "Up to 9 eV, the mean ε₂, smoothed by 0.1 eV, has peaks of 12 at 3.4 eV and 12 at 4.5 eV.", "The mean index rises by 0.7547 from 656 to 486 nm, for an Abbe number of 3.5, which doesn't count, since the crystal absorbs at or near those wavelengths.", "Sunlight (AM1.5G) offers 25.0 mA/cm² above the band gap of 1.62 eV, of which a film 500 nm thick on a mirror, with no reflection at its front, absorbs 11.3 by direct transitions. With only the radiative loss of a perfect absorber with that gap, a film's efficiency would be 13.4%. With so indirect a gap a real film also absorbs with a phonon's help, as silicon does, and could be far more efficient.", "Spin–orbit coupling, which is left out, narrows the band gap by 0.05 eV, and may move the onsets by as much. The absorption at 589 nm could then be much stronger."]}, "run_times": {"this_property": ["HSE06 single point with band energies (14 atoms, 50 k-points, bands at 4 k-points): 44 s on 16 vCPUs (AMD EPYC).", "r²SCAN+rVV10 single point with independent-particle optics, 2 runs (14 atoms, 4×4×4 k-mesh): 37 s (1 k-point for the optics, 49 empty bands) and 23 min (89 empty bands, k·p interpolation between the k-points) on 4 vCPUs (AMD EPYC).", "Together these used 1.8 vCPU-hours."]}}